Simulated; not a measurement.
{"material": "amorphous SiO₂/largely crystalline HfO₂ with an oxide layer of 75% Li and 25% Ta", "family": "dipole layers between amorphous silica and largely crystalline hafnia", "design": {"dopant": "Ta", "codopant": "Li", "share": 75}, "added_cations_1e14_per_cm2": {"Li": 5.44, "Ta": 1.81}, "method": "Learned potentials made this structure. NEP89 quenched the two films, and PET-MAD relaxed them, and then, with every mass set to 25 u, melted the middle of the stack at 5000 K, held it at 3200 K for 4.5 ps, cooled it to 1400 K in 9 ps and then to 100 K, and relaxed it. r²SCAN at 500 eV (PAW, Γ point, dipole correction) then relaxed it for up to 12 steps, towards 0.12 eV/Å. Atoms tagged 0 stayed where the potentials put them, and those tagged 2 moved as one body. The undoped stacks' and crystalline oxides' values were calculated beforehand in the DFT code, with the same PAW files. A threshold shift is the vacuum step of a blank, which is the same stack with a layer of HfO₂, less this stack's.", "check_against_measurements": "This method missed its check: for six elements, differences between mean shifts were 0.32 V off, where 0.25 was allowed and predicting no change gives 0.44. That supports a large change's direction, and not its size. The other quantities are unchecked. No measured shift was compared for Li.", "limits": "There is no silicon channel, gate metal or fixed charge, and the layer was put at the interface by hand. The potentials have no explicit long-range electrostatics. PET-MAD's energies favour large dipoles more than r²SCAN's do, so it probably exaggerates differences between layers. The slab's free faces can set its gap. The melt's height is fixed by an assumed volume for each oxide, which the added thickness mostly repeats.", "note": "This is one small glass. Its step scatters from glass to glass by 0.6 to 1.2 V, depending on the layer, so only the mean of many is a prediction. A state's shares are as the DFT code divides it among the atoms, and another division would give other shares.", "zero_of_the_shifts": "The blank only adds HfO₂ to HfO₂, which should shift nothing, yet its vacuum step lies 0.26 ± 0.05 V from that of the stack with no layer, for an unknown cause. So the zero of these shifts is unsure by about that much, and those from the blank were mostly more negative than the measured ones.", "threshold_shift_of_all_cells_V": {"mean": -0.899, "standard_error": 0.077, "cells": 127, "mean_from_the_stack_with_no_layer": -0.644}, "r2SCAN": {"vacuum_step_hafnia_less_silica_eV": 1.342, "slab_gap_eV": 2.823, "highest_filled_state_shares": {"O": 0.96, "Si": 0.0, "Hf": 0.04, "Li": 0.0, "Ta": 0.0}, "lowest_empty_state_shares": {"O": 0.7, "Si": 0.26, "Hf": 0.0, "Li": 0.04, "Ta": 0.0}, "threshold_shift_V": -2.618, "largest_force_left_eV_per_angstrom": 0.117, "dopants": {"Li": {"effective_coordination_number": 2.61, "oxygen_bond_angstrom": 1.949, "share_of_its_oxygens_on_Si": 0.57, "share_of_its_oxygens_on_Hf": 0.57}, "Ta": {"effective_coordination_number": 4.53, "oxygen_bond_angstrom": 1.911, "share_of_its_oxygens_on_Si": 0.2, "share_of_its_oxygens_on_Hf": 0.8}}, "Si_O_Si_bridges": 42, "oxygens_on_one_Si": 12, "O_O_bonds": 0}, "structure_from_the_learned_potentials": {"cell_angstrom": [10.5, 10.5, 28.0], "elements": "O O O O O O Si O Si Si Si O O O O O Si Si Si O O O O O O Si Si Si O O O Si O O O O Si O O O O Si O O O O Si Si O O Si Si O O Si O O O O O Si Si Si Si O O O Si O O O Si O O Hf O O Hf Hf Hf O O O Hf O O O O Hf O O O Hf O O Hf O O O O Hf O Hf O O Hf O O O O O O Hf Hf Hf O Hf Hf O O O Hf Hf O Hf O O O Hf O Hf O O O O O O O O Hf Hf O O Hf Li Ta O Li Li Li O Li O Li O Ta O O O O", "tags": "0100011001001011101011011001110111101000011011110111000011000001101010102222111211211221221221212221112212222111221111111222111212112121212222111111111111111111", "positions_angstrom": [[2.609, 7.785, 8.11], [7.986, 3.646, 13.935], [5.663, 5.964, 8.327], [4.306, 8.141, 6.162], [8.296, 1.01, 5.999], [2.688, 5.394, 16.957], [7.769, 0.568, 10.879], [8.242, 5.737, 7.322], [5.286, 4.387, 8.261], [8.909, 3.536, 11.022], [10.488, 8.053, 6.276], [6.395, 3.799, 7.252], [9.978, 3.876, 9.838], [2.153, 3.563, 5.542], [5.033, 3.772, 9.752], [1.111, 9.646, 9.451], [10.284, 4.252, 16.022], [8.825, 5.439, 5.836], [1.269, 8.111, 8.96], [3.838, 4.085, 7.599], [4.046, 1.446, 9.219], [0.313, 8.231, 17.546], [0.274, 1.742, 5.832], [8.889, 1.155, 13.556], [5.484, 9.007, 13.202], [6.728, 1.001, 6.329], [0.624, 3.317, 6.076], [7.045, 8.705, 12.955], [7.726, 6.954, 9.608], [9.289, 0.084, 10.412], [6.477, 1.127, 7.957], [5.352, 0.532, 8.933], [8.759, 4.417, 16.594], [6.236, 0.307, 10.293], [0.199, 0.002, 14.992], [6.797, 8.0, 7.346], [0.848, 3.263, 9.203], [1.538, 8.068, 5.758], [9.853, 0.628, 8.026], [2.889, 5.972, 6.087], [6.051, 10.086, 5.905], [0.639, 7.267, 11.791], [0.882, 1.706, 9.679], [4.785, 4.361, 5.182], [3.817, 2.202, 11.669], [2.357, 3.668, 9.803], [3.766, 2.779, 10.178], [0.052, 0.356, 9.419], [9.567, 6.902, 5.538], [7.936, 2.198, 10.874], [2.748, 5.395, 13.089], [8.116, 6.46, 11.1], [9.976, 4.324, 5.506], [4.895, 9.647, 8.227], [7.15, 6.618, 8.139], [6.222, 2.207, 5.345], [0.661, 8.709, 12.42], [1.384, 7.164, 10.268], [7.487, 4.775, 5.073], [0.604, 3.731, 7.63], [3.409, 4.463, 6.065], [5.507, 8.925, 6.908], [6.265, 3.812, 5.631], [9.252, 2.71, 13.656], [1.318, 6.025, 12.569], [0.049, 7.833, 7.928], [9.892, 3.24, 12.265], [2.859, 7.511, 6.527], [7.922, 4.834, 11.17], [9.984, 9.557, 5.927], [7.665, 9.913, 12.022], [9.77, 0.587, 6.419], [8.922, 3.74, 20.913], [1.929, 8.991, 20.92], [7.172, 10.404, 21.398], [3.672, 1.345, 22.927], [0.087, 10.013, 19.336], [1.593, 7.169, 16.369], [1.88, 9.21, 18.785], [5.424, 2.492, 22.501], [7.979, 8.84, 14.258], [7.127, 7.223, 12.176], [3.678, 9.036, 22.878], [8.764, 4.952, 18.584], [5.264, 7.607, 15.85], [1.925, 6.269, 21.11], [7.175, 6.595, 22.922], [1.973, 0.275, 17.427], [7.174, 5.154, 21.397], [1.925, 3.741, 20.916], [5.612, 4.34, 16.898], [5.427, 3.738, 20.914], [3.674, 10.404, 21.402], [5.778, 1.801, 18.171], [8.924, 8.989, 20.916], [4.502, 5.806, 15.886], [0.176, 6.595, 22.925], [5.423, 1.017, 21.113], [7.174, 1.346, 22.923], [8.181, 2.832, 18.591], [8.712, 10.471, 15.308], [3.36, 2.759, 18.268], [8.923, 2.492, 22.498], [3.676, 3.787, 22.872], [2.578, 3.8, 13.432], [1.926, 7.74, 22.502], [1.925, 1.019, 21.112], [0.174, 1.347, 22.925], [3.676, 6.593, 22.923], [6.9, 4.984, 19.288], [0.23, 5.068, 19.183], [3.818, 5.028, 19.3], [0.174, 10.406, 21.401], [3.675, 5.154, 21.397], [4.246, 9.132, 14.891], [2.373, 8.564, 15.157], [5.33, 3.745, 18.841], [0.866, 1.395, 16.261], [8.475, 6.926, 18.278], [9.512, 1.03, 17.057], [4.742, 10.44, 16.186], [5.425, 7.741, 22.498], [1.924, 2.492, 22.5], [0.174, 9.037, 22.876], [3.952, 0.905, 17.708], [3.64, 10.261, 19.254], [2.623, 1.939, 15.389], [8.924, 1.016, 21.11], [2.071, 4.311, 18.542], [5.423, 8.989, 20.914], [6.571, 3.425, 15.264], [7.586, 10.375, 19.202], [5.425, 6.266, 21.108], [0.332, 5.694, 15.655], [7.172, 9.038, 22.873], [0.72, 3.393, 17.106], [7.174, 3.788, 22.875], [8.087, 9.412, 16.927], [0.171, 3.788, 22.872], [0.174, 5.156, 21.398], [8.925, 7.741, 22.502], [8.925, 6.268, 21.111], [3.113, 6.16, 14.487], [9.055, 8.8, 18.625], [4.643, 10.401, 12.081], [3.474, 2.101, 13.715], [9.609, 6.844, 11.443], [1.494, 9.579, 13.853], [2.874, 5.746, 10.391], [5.555, 5.699, 12.676], [5.659, 5.044, 14.459], [9.726, 9.92, 12.461], [3.385, 0.172, 13.488], [7.124, 7.843, 16.521], [7.324, 1.514, 15.923], [7.712, 1.249, 17.901], [3.837, 5.631, 11.941], [5.198, 2.363, 14.261], [10.33, 3.021, 14.871], [2.819, 7.803, 17.808]]}, "structure_after_r2SCAN": {"cell_angstrom": [10.5, 10.5, 28.0], "elements": "O O O O O O Si O Si Si Si O O O O O Si Si Si O O O O O O Si Si Si O O O Si O O O O Si O O O O Si O O O O Si Si O O Si Si O O Si O O O O O Si Si Si Si O O O Si O O O Si O O Hf O O Hf Hf Hf O O O Hf O O O O Hf O O O Hf O O Hf O O O O Hf O Hf O O Hf O O O O O O Hf Hf Hf O Hf Hf O O O Hf Hf O Hf O O O Hf O Hf O O O O O O O O Hf Hf O O Hf Li Ta O Li Li Li O Li O Li O Ta O O O O", "tags": "0100011001001011101011011001110111101000011011110111000011000001101010102222111211211221221221212221112212222111221111111222111212112121212222111111111111111111", "positions_angstrom": [[2.609, 7.785, 8.11], [7.954, 3.715, 14.019], [5.663, 5.964, 8.327], [4.306, 8.141, 6.162], [8.296, 1.01, 5.999], [2.71, 5.459, 17.077], [7.791, 0.612, 10.91], [8.242, 5.737, 7.322], [5.286, 4.387, 8.261], [8.927, 3.584, 11.074], [10.488, 8.053, 6.276], [6.395, 3.799, 7.252], [10.012, 3.89, 9.882], [2.153, 3.563, 5.542], [5.049, 3.764, 9.743], [1.116, 9.664, 9.422], [10.318, 4.294, 16.125], [8.825, 5.439, 5.836], [1.27, 8.12, 8.968], [3.838, 4.085, 7.599], [4.054, 1.45, 9.207], [0.362, 8.252, 17.666], [0.274, 1.742, 5.832], [8.876, 1.226, 13.607], [5.481, 9.081, 13.223], [6.728, 1.001, 6.329], [0.624, 3.317, 6.076], [7.045, 8.774, 12.995], [7.717, 6.967, 9.607], [9.301, 0.127, 10.42], [6.477, 1.127, 7.957], [5.362, 0.532, 8.948], [8.808, 4.469, 16.726], [6.268, 0.344, 10.291], [0.198, 0.066, 15.043], [6.797, 8.0, 7.346], [0.863, 3.276, 9.219], [1.538, 8.068, 5.758], [9.853, 0.628, 8.026], [2.889, 5.972, 6.087], [6.051, 10.086, 5.905], [0.633, 7.326, 11.825], [0.901, 1.713, 9.663], [4.785, 4.361, 5.182], [3.846, 2.187, 11.672], [2.376, 3.672, 9.807], [3.785, 2.773, 10.196], [0.054, 0.373, 9.425], [9.567, 6.902, 5.538], [7.962, 2.244, 10.888], [2.734, 5.424, 13.153], [8.115, 6.514, 11.121], [9.976, 4.324, 5.506], [4.895, 9.647, 8.227], [7.15, 6.618, 8.139], [6.222, 2.207, 5.345], [0.647, 8.779, 12.434], [1.383, 7.207, 10.292], [7.487, 4.775, 5.073], [0.604, 3.731, 7.63], [3.409, 4.463, 6.065], [5.507, 8.925, 6.908], [6.265, 3.812, 5.631], [9.226, 2.786, 13.745], [1.321, 6.094, 12.602], [0.049, 7.833, 7.928], [9.87, 3.317, 12.344], [2.859, 7.511, 6.527], [7.942, 4.885, 11.178], [9.984, 9.557, 5.927], [7.686, 9.956, 12.038], [9.77, 0.587, 6.419], [8.981, 3.778, 21.019], [1.988, 9.029, 21.026], [7.232, 10.442, 21.505], [3.732, 1.383, 23.033], [0.144, 10.057, 19.423], [1.617, 7.224, 16.467], [1.937, 9.241, 18.887], [5.483, 2.53, 22.607], [7.971, 8.925, 14.296], [7.144, 7.294, 12.197], [3.737, 9.074, 22.984], [8.822, 5.0, 18.713], [5.27, 7.665, 15.857], [1.985, 6.307, 21.217], [7.234, 6.633, 23.029], [2.008, 0.32, 17.509], [7.233, 5.192, 21.503], [1.984, 3.779, 21.022], [5.618, 4.399, 16.988], [5.486, 3.776, 21.02], [3.733, 10.442, 21.508], [5.813, 1.847, 18.242], [8.983, 9.027, 21.023], [4.503, 5.861, 15.987], [0.235, 6.633, 23.031], [5.482, 1.055, 21.219], [7.234, 1.384, 23.029], [8.228, 2.86, 18.719], [8.714, 10.544, 15.397], [3.386, 2.785, 18.365], [8.982, 2.53, 22.604], [3.735, 3.825, 22.978], [2.534, 3.815, 13.381], [1.986, 7.778, 22.609], [1.984, 1.057, 21.218], [0.233, 1.385, 23.031], [3.735, 6.631, 23.029], [6.95, 5.014, 19.382], [0.291, 5.109, 19.285], [3.872, 5.057, 19.395], [0.234, 10.444, 21.507], [3.734, 5.192, 21.503], [4.239, 9.186, 14.946], [2.383, 8.584, 15.18], [5.379, 3.796, 18.961], [0.884, 1.427, 16.356], [8.526, 6.978, 18.423], [9.527, 1.099, 17.114], [4.7, 10.502, 16.237], [5.484, 7.779, 22.605], [1.984, 2.53, 22.607], [0.233, 9.075, 22.982], [3.984, 0.945, 17.825], [3.685, 10.298, 19.351], [2.603, 2.028, 15.425], [8.984, 1.054, 21.216], [2.119, 4.346, 18.656], [5.482, 9.027, 21.02], [6.544, 3.474, 15.36], [7.639, 10.417, 19.288], [5.484, 6.304, 21.214], [0.37, 5.731, 15.739], [7.231, 9.076, 22.979], [0.769, 3.427, 17.183], [7.234, 3.826, 22.981], [8.15, 9.45, 17.0], [0.231, 3.826, 22.978], [0.233, 5.194, 21.504], [8.984, 7.779, 22.608], [8.984, 6.306, 21.217], [3.098, 6.123, 14.572], [9.104, 8.85, 18.746], [4.592, 10.466, 12.147], [3.452, 2.149, 13.774], [9.617, 6.897, 11.432], [1.486, 9.623, 13.919], [2.811, 5.751, 10.509], [5.53, 5.744, 12.79], [5.635, 5.078, 14.546], [9.729, 10.018, 12.609], [3.35, 0.228, 13.53], [7.106, 7.926, 16.627], [7.339, 1.577, 16.001], [7.738, 1.306, 18.006], [3.833, 5.684, 12.011], [5.174, 2.414, 14.328], [10.308, 3.082, 14.953], [2.903, 7.898, 17.828]]}, "run_times": ["melt and quench of 2 cells with the learned potential PET-MAD, 64 runs (160 atoms): 2,686 to 5,239 s each on 4 vCPUs (AMD EPYC, Intel Xeon).", "r²SCAN relaxation, 127 runs (160 atoms): 99 to 911 s each on 16 vCPUs (AMD EPYC, Intel Xeon).", "HSE06 single point, 3 runs (160 atoms): 622 to 738 s each on 16 vCPUs (Intel Xeon)."]}